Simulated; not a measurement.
{"formula": "KInBr3", "space_group": "P-3", "property": "orbital make-up of the electronic states", "method": {"name": "r²SCAN+rVV10, with Löwdin's projections of the states", "program": "our DFT code", "known_error": "In our tests on 61 crystals, our DFT code and VASP agreed within 0.05 eV on a centre and 1 point on a share nine times in ten, but another choice of orbitals often changes a share by 10 to 60% of itself, and typically moves a centre by 0.1 eV, or by 0.3 for an early metal's d and 0.7 for a metal's p."}, "notes": ["Our DFT code projects the states on free atoms' orbitals, made orthogonal by Löwdin's method, and our own script averages over energy, so counts and shares are approximate.", "A shell's centre is the mean energy of the middle 80% of its filled states, over all its element's atoms, and its marks are the means around their 10% and 90% points. Its count includes its share of the bonds, so a formally empty shell has one too.", "Energies are from the valence-band top, and states are counted down to −17 eV. A shell may have gaps between its marks, so its centre is a mean and needn't be a level. Weight in a distant band can pull a mark far out, and the centre too.", "The shares of the highest filled and the lowest empty state are means over any states that are degenerate with them. Those within 0.3 eV can differ, since a flatter band nearby can outweigh that state.", "The rest of the states lies in shells that aren't named, such as most elements' outer s, or in no orbital, as between the atoms. Most metals' empty p shells aren't projected on, so their neighbours' counts and shares take in part of that weight.", "These states are calculated without spin–orbit coupling, which would split Br 4p and In 5p.", "The remaining notes are on the crystal's structure and ground state.", "The gap of a halide in r²SCAN+rVV10 is typically 25 to 35% too narrow, by our tests."], "structure": {"cell": {"a": 8.469, "c": 10.733}, "sites": [["K", "2c", 0, 0, 0.2379], ["K", "2d", "1/3", "2/3", 0.3714], ["In", "2d", "1/3", "2/3", 0.7428], ["In", "2d", "1/3", "2/3", 0.997], ["Br", "6g", 0.086, 0.3898, 0.1243], ["Br", "6g", 0.0956, 0.3811, 0.6193]], "relaxed_in": "r²SCAN+rVV10", "starting_structure": "a calculated one from the Materials Project"}, "values": {"filled_shells": {"K 3p": {"electrons_per_atom": 6.0, "centre_eV": -12.34, "lower_mark_eV": -12.5, "upper_mark_eV": -12.2}, "In 5s": {"electrons_per_atom": 1.1, "centre_eV": -4.56, "lower_mark_eV": -9.6, "upper_mark_eV": -0.6}, "In 5p": {"electrons_per_atom": 1.5, "centre_eV": null, "lower_mark_eV": null, "upper_mark_eV": -0.7}, "Br 4p": {"electrons_per_atom": 5.5, "centre_eV": -1.56, "lower_mark_eV": -3.2, "upper_mark_eV": -0.7}}, "shares_within_0.3_eV_of_the_valence_band_top_percent": {"Br 4p": 68, "In 5p": 16, "In 5s": 13, "the rest": 3}, "shares_within_0.3_eV_of_the_conduction_band_bottom_percent": {"In 5s": 55, "Br 4p": 31, "In 5p": 2, "the rest": 13}, "shares_of_the_highest_filled_state_percent": {"Br 4p": 65, "In 5p": 19, "In 5s": 13, "the rest": 3}, "shares_of_the_lowest_empty_state_percent": {"In 5s": 52, "Br 4p": 27, "the rest": 21}}, "ground_state": {"method": "r²SCAN+rVV10", "program": "our DFT code", "energy_above_hull_meV_per_atom": 0, "magnetic_order": "none"}, "notes_on_the_results": {"notes": ["Part of In 5p lies far down, among the s bands, which pull its lower mark down to −14.1 eV, and can pull its centre too, which comes out at −4.51 eV, so neither is given as a value.", "The highest energy at which K 3p holds most of the states is −12.23 eV, and the next band begins 6.65 eV above that."]}, "run_times": {"this_property": ["Our DFT code, r²SCAN+rVV10 single point with density of states (20 atoms, 48 k-points, 384-point k-mesh for the density of states): 38 s on 16 vCPUs (AMD EPYC)."]}}